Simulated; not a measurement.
{"material": "amorphous SiO₂/largely crystalline HfO₂ with an oxide layer of 75% Ag and 25% Mo", "family": "dipole layers between amorphous silica and largely crystalline hafnia", "design": {"dopant": "Mo", "codopant": "Ag", "share": 75}, "added_cations_1e14_per_cm2": {"Ag": 5.44, "Mo": 1.81}, "method": "Learned potentials made this structure. NEP89 quenched the two films, and PET-MAD relaxed them, and then, with every mass set to 25 u, melted the middle of the stack at 5000 K, held it at 3200 K for 4.5 ps, cooled it to 1400 K in 9 ps and then to 100 K, and relaxed it. r²SCAN at 500 eV (PAW, Γ point, dipole correction) then relaxed it for up to 12 steps, towards 0.12 eV/Å. Atoms tagged 0 stayed where the potentials put them, and those tagged 2 moved as one body. The undoped stacks' and crystalline oxides' values were calculated beforehand in the DFT code, with the same PAW files. A threshold shift is the vacuum step of a blank, which is the same stack with a layer of HfO₂, less this stack's.", "check_against_measurements": "This method missed its check: for six elements, differences between mean shifts were 0.32 V off, where 0.25 was allowed and predicting no change gives 0.44. That supports a large change's direction, and not its size. The other quantities are unchecked. No measured shift was compared for Ag. No measured shift was compared for Mo.", "limits": "There is no silicon channel, gate metal or fixed charge, and the layer was put at the interface by hand. The potentials have no explicit long-range electrostatics. PET-MAD's energies favour large dipoles more than r²SCAN's do, so it probably exaggerates differences between layers. The slab's free faces can set its gap. The melt's height is fixed by an assumed volume for each oxide, which the added thickness mostly repeats.", "note": "This is one small glass. Its step scatters from glass to glass by 0.6 to 1.2 V, depending on the layer, so only the mean of many is a prediction. A state's shares are as the DFT code divides it among the atoms, and another division would give other shares.", "zero_of_the_shifts": "The blank only adds HfO₂ to HfO₂, which should shift nothing, yet its vacuum step lies 0.26 ± 0.05 V from that of the stack with no layer, for an unknown cause. So the zero of these shifts is unsure by about that much, and those from the blank were mostly more negative than the measured ones.", "threshold_shift_of_all_cells_V": {"mean": -0.892, "standard_error": 0.084, "cells": 124, "mean_from_the_stack_with_no_layer": -0.617}, "r2SCAN": {"vacuum_step_hafnia_less_silica_eV": -1.073, "slab_gap_eV": 1.826, "highest_filled_state_shares": {"Si": 0.01, "O": 0.39, "Hf": 0.02, "Ag": 0.58, "Mo": 0.0}, "lowest_empty_state_shares": {"Si": 0.01, "O": 0.4, "Hf": 0.03, "Ag": 0.01, "Mo": 0.55}, "threshold_shift_V": -0.532, "largest_force_left_eV_per_angstrom": 0.093, "dopants": {"Ag": {"effective_coordination_number": 2.72, "oxygen_bond_angstrom": 2.232, "share_of_its_oxygens_on_Si": 0.45, "share_of_its_oxygens_on_Hf": 0.64}, "Mo": {"effective_coordination_number": 4.1, "oxygen_bond_angstrom": 1.795, "share_of_its_oxygens_on_Si": 0.44, "share_of_its_oxygens_on_Hf": 0.33}}, "Si_O_Si_bridges": 43, "oxygens_on_one_Si": 10, "O_O_bonds": 0}, "structure_from_the_learned_potentials": {"cell_angstrom": [10.5, 10.5, 29.0], "elements": "Si Si O O Si O O Si O Si Si Si O O O O Si Si O O O O Si O O O O O Si O Si O O O O O Si O Si O Si O O O O O O O O O Si O Si Si Si Si O Si O O O O O Si Si O O O O O O Si O Hf O Hf O O O O O O O O O Hf O Hf Hf O O O O O O Hf Hf O Hf Hf O O O O O O Hf Hf O Hf Hf Hf O O Hf O Hf O O Hf O Hf O O Hf Hf O Hf O O O O O O Hf O O O O Hf O Hf O O O O O O Ag Ag O Mo O Ag Ag Ag O O Mo Ag O", "tags": "01100001000110100010110101011010010101101011100000010111000111101101010122212111112121121221121211112112222111212221222222221211222111221122111111111111111111111", "positions_angstrom": [[4.136, 7.156, 6.38], [8.0, 8.357, 12.915], [6.283, 3.081, 10.164], [8.192, 3.64, 8.699], [0.783, 10.255, 6.032], [3.46, 0.611, 9.065], [5.888, 6.121, 8.599], [4.052, 6.266, 11.704], [10.328, 5.417, 7.977], [1.398, 2.364, 6.526], [1.23, 7.497, 5.952], [3.635, 5.061, 16.69], [0.44, 1.001, 12.959], [1.045, 3.868, 6.102], [0.944, 1.85, 10.376], [9.166, 0.664, 8.898], [3.33, 0.616, 7.457], [4.938, 7.411, 8.996], [8.501, 4.311, 13.844], [4.761, 0.127, 6.918], [2.573, 8.183, 15.374], [4.689, 3.809, 16.631], [5.347, 4.935, 7.577], [2.641, 0.44, 11.674], [4.253, 4.158, 8.486], [2.655, 1.472, 14.987], [7.31, 9.97, 7.134], [1.16, 6.147, 9.936], [10.072, 8.611, 10.899], [4.71, 5.647, 6.261], [7.864, 3.472, 10.245], [0.608, 2.029, 7.907], [0.932, 1.259, 5.397], [0.409, 9.956, 10.688], [3.703, 7.352, 7.939], [4.683, 4.897, 11.128], [5.804, 9.42, 7.202], [3.872, 2.504, 10.666], [8.782, 5.259, 12.573], [8.168, 1.87, 6.752], [10.189, 1.85, 9.345], [9.794, 10.191, 6.629], [8.556, 8.937, 14.293], [6.488, 8.855, 12.665], [2.493, 5.977, 12.088], [0.265, 6.257, 5.508], [1.03, 7.616, 7.581], [5.348, 8.243, 6.134], [2.071, 10.156, 7.051], [5.714, 8.797, 8.706], [7.937, 3.423, 7.125], [9.142, 2.498, 10.532], [8.584, 0.428, 7.376], [1.08, 0.681, 11.47], [4.759, 3.695, 10.056], [1.009, 6.221, 11.55], [6.418, 3.913, 6.948], [10.377, 4.962, 6.415], [2.784, 7.264, 5.524], [4.349, 7.349, 10.508], [0.497, 7.72, 11.89], [4.651, 6.788, 13.109], [6.036, 0.907, 13.564], [0.256, 6.779, 8.746], [3.805, 0.888, 10.625], [8.206, 6.747, 12.844], [2.973, 2.084, 6.828], [9.757, 7.814, 9.502], [0.846, 8.879, 5.181], [7.987, 4.717, 11.25], [8.918, 4.305, 6.17], [5.448, 10.09, 12.806], [3.543, 0.298, 23.755], [10.163, 7.295, 22.291], [6.029, 2.046, 21.991], [8.583, 5.577, 19.616], [6.027, 5.545, 21.998], [5.238, 0.25, 16.495], [4.308, 9.375, 13.769], [4.635, 3.829, 20.001], [2.321, 9.869, 17.708], [5.324, 7.762, 15.983], [0.778, 9.044, 21.999], [7.422, 3.823, 19.899], [0.776, 5.546, 22.004], [8.633, 8.935, 19.659], [9.915, 0.294, 20.141], [2.25, 2.046, 23.383], [5.949, 0.202, 18.538], [8.792, 3.794, 23.76], [8.752, 2.051, 21.795], [2.156, 4.85, 17.373], [4.632, 0.315, 20.199], [3.505, 2.053, 21.799], [1.903, 2.01, 17.925], [10.163, 3.796, 22.288], [3.146, 2.071, 19.772], [9.955, 3.83, 20.123], [0.613, 3.747, 18.389], [8.459, 2.049, 19.697], [6.028, 9.045, 21.996], [7.171, 9.008, 18.066], [0.28, 0.459, 15.976], [3.504, 9.044, 21.802], [3.541, 3.795, 23.757], [8.75, 5.545, 21.803], [2.249, 5.544, 23.388], [3.18, 9.099, 19.695], [2.024, 0.339, 19.978], [5.925, 7.358, 18.426], [2.249, 9.044, 23.386], [3.381, 0.773, 16.794], [8.792, 0.298, 23.75], [8.79, 7.296, 23.761], [7.498, 9.044, 23.384], [7.447, 0.252, 19.911], [10.166, 0.296, 22.282], [6.35, 3.794, 23.809], [3.5, 5.545, 21.801], [7.5, 2.046, 23.38], [3.54, 7.295, 23.756], [4.916, 0.296, 22.285], [6.353, 0.298, 23.809], [1.1, 3.794, 23.815], [3.189, 5.682, 19.719], [7.498, 5.544, 23.386], [10.011, 9.158, 18.13], [5.935, 3.764, 18.424], [1.103, 0.297, 23.809], [1.1, 7.298, 23.819], [6.35, 7.296, 23.812], [9.784, 5.219, 17.922], [7.348, 7.267, 19.852], [4.67, 7.168, 20.156], [4.912, 3.795, 22.284], [8.752, 9.042, 21.801], [4.402, 1.785, 18.248], [2.16, 7.349, 19.462], [0.778, 2.047, 21.996], [4.913, 7.293, 22.285], [6.934, 5.513, 18.06], [0.574, 0.36, 18.446], [9.806, 7.239, 20.167], [2.075, 3.88, 19.833], [0.341, 3.063, 15.106], [9.877, 2.071, 18.203], [6.974, 2.051, 18.153], [3.619, 5.826, 15.298], [1.111, 7.335, 17.355], [5.234, 2.406, 15.024], [5.042, 0.073, 11.28], [4.094, 7.682, 14.736], [4.669, 9.011, 18.412], [7.483, 2.474, 13.487], [9.071, 4.9, 15.877], [6.949, 9.888, 15.46], [8.716, 9.011, 11.612], [10.389, 5.247, 12.198], [0.873, 1.498, 14.714], [9.431, 8.678, 16.159], [4.337, 5.881, 17.986]]}, "structure_after_r2SCAN": {"cell_angstrom": [10.5, 10.5, 29.0], "elements": "Si Si O O Si O O Si O Si Si Si O O O O Si Si O O O O Si O O O O O Si O Si O O O O O Si O Si O Si O O O O O O O O O Si O Si Si Si Si O Si O O O O O Si Si O O O O O O Si O Hf O Hf O O O O O O O O O Hf O Hf Hf O O O O O O Hf Hf O Hf Hf O O O O O O Hf Hf O Hf Hf Hf O O Hf O Hf O O Hf O Hf O O Hf Hf O Hf O O O O O O Hf O O O O Hf O Hf O O O O O O Ag Ag O Mo O Ag Ag Ag O O Mo Ag O", "tags": "01100001000110100010110101011010010101101011100000010111000111101101010122212111112121121221121211112112222111212221222222221211222111221122111111111111111111111", "positions_angstrom": [[4.136, 7.156, 6.38], [8.096, 8.425, 12.788], [6.29, 3.079, 10.166], [8.192, 3.64, 8.699], [0.783, 10.255, 6.032], [3.46, 0.611, 9.065], [5.888, 6.121, 8.599], [4.084, 6.272, 11.674], [10.328, 5.417, 7.977], [1.398, 2.364, 6.526], [1.23, 7.497, 5.952], [3.697, 4.982, 16.448], [0.377, 0.837, 12.841], [1.045, 3.868, 6.102], [0.946, 1.843, 10.37], [9.166, 0.664, 8.898], [3.33, 0.616, 7.457], [4.938, 7.411, 8.996], [8.504, 4.399, 13.751], [4.761, 0.127, 6.918], [2.726, 8.144, 15.302], [4.72, 3.706, 16.383], [5.347, 4.935, 7.577], [2.676, 0.448, 11.672], [4.253, 4.158, 8.486], [2.636, 1.433, 14.769], [7.31, 9.97, 7.134], [1.215, 6.181, 9.911], [10.141, 8.635, 10.833], [4.71, 5.647, 6.261], [7.87, 3.469, 10.238], [0.608, 2.029, 7.907], [0.932, 1.259, 5.397], [0.582, 9.888, 10.499], [3.703, 7.352, 7.939], [4.68, 4.895, 11.1], [5.804, 9.42, 7.202], [3.881, 2.504, 10.664], [8.83, 5.311, 12.472], [8.168, 1.87, 6.752], [10.191, 1.85, 9.343], [9.794, 10.191, 6.629], [8.646, 8.958, 14.185], [6.577, 8.864, 12.515], [2.532, 6.031, 12.098], [0.265, 6.257, 5.508], [1.03, 7.616, 7.581], [5.348, 8.243, 6.134], [2.071, 10.156, 7.051], [5.714, 8.797, 8.706], [7.937, 3.423, 7.125], [9.145, 2.5, 10.531], [8.584, 0.428, 7.376], [1.119, 0.616, 11.387], [4.767, 3.686, 10.045], [1.055, 6.254, 11.525], [6.418, 3.913, 6.948], [10.377, 4.962, 6.415], [2.784, 7.264, 5.524], [4.335, 7.364, 10.49], [0.525, 7.745, 11.863], [4.794, 6.794, 13.015], [6.173, 0.91, 13.414], [0.256, 6.779, 8.746], [3.827, 0.89, 10.611], [8.318, 6.827, 12.659], [2.973, 2.084, 6.828], [9.731, 7.774, 9.502], [0.846, 8.879, 5.181], [8.012, 4.761, 11.171], [8.918, 4.305, 6.17], [5.544, 10.092, 12.707], [3.605, 0.201, 23.501], [10.225, 7.199, 22.037], [6.091, 1.95, 21.737], [8.649, 5.488, 19.377], [6.088, 5.449, 21.744], [5.296, 0.17, 16.27], [4.431, 9.371, 13.693], [4.7, 3.733, 19.759], [2.452, 9.821, 17.495], [5.504, 7.647, 15.858], [0.84, 8.947, 21.745], [7.477, 3.722, 19.655], [0.837, 5.45, 21.75], [8.712, 8.84, 19.411], [9.972, 0.212, 19.884], [2.312, 1.95, 23.129], [6.013, 0.108, 18.31], [8.853, 3.698, 23.506], [8.814, 1.955, 21.542], [2.209, 4.761, 17.091], [4.688, 0.227, 19.948], [3.567, 1.956, 21.545], [1.977, 1.934, 17.674], [10.224, 3.699, 22.034], [3.204, 1.997, 19.528], [10.012, 3.729, 19.868], [0.678, 3.654, 18.134], [8.53, 1.95, 19.442], [6.09, 8.948, 21.742], [7.265, 8.925, 17.822], [0.335, 0.296, 15.84], [3.565, 8.947, 21.548], [3.603, 3.699, 23.504], [8.811, 5.448, 21.549], [2.311, 5.448, 23.134], [3.242, 9.028, 19.439], [2.078, 0.265, 19.75], [6.003, 7.259, 18.163], [2.31, 8.948, 23.132], [3.458, 0.734, 16.543], [8.853, 0.202, 23.496], [8.852, 7.199, 23.507], [7.56, 8.948, 23.13], [7.505, 0.163, 19.679], [10.228, 0.2, 22.029], [6.412, 3.698, 23.555], [3.562, 5.448, 21.547], [7.562, 1.95, 23.126], [3.602, 7.198, 23.502], [4.978, 0.2, 22.031], [6.414, 0.201, 23.555], [1.162, 3.698, 23.561], [3.261, 5.604, 19.482], [7.56, 5.448, 23.132], [10.132, 9.038, 17.924], [6.012, 3.66, 18.195], [1.165, 0.2, 23.555], [1.162, 7.201, 23.565], [6.412, 7.2, 23.558], [9.889, 5.17, 17.708], [7.425, 7.174, 19.589], [4.76, 7.038, 19.908], [4.974, 3.699, 22.03], [8.814, 8.945, 21.547], [4.481, 1.707, 18.019], [2.241, 7.268, 19.21], [0.84, 1.951, 21.742], [4.974, 7.197, 22.031], [7.02, 5.4, 17.808], [0.649, 0.267, 18.202], [9.873, 7.14, 19.924], [2.136, 3.804, 19.57], [0.25, 2.908, 14.981], [9.949, 1.977, 17.952], [7.054, 1.954, 17.898], [3.711, 5.791, 15.082], [1.241, 7.209, 17.031], [5.29, 2.397, 14.764], [5.077, 0.064, 11.202], [4.24, 7.66, 14.638], [4.764, 8.906, 18.198], [7.642, 2.482, 13.391], [9.128, 5.017, 15.71], [7.104, 9.952, 15.343], [8.842, 9.178, 11.556], [10.439, 5.251, 12.128], [0.851, 1.372, 14.574], [9.477, 8.437, 16.008], [4.41, 5.774, 17.742]]}, "run_times": ["melt and quench of 2 cells with the learned potential PET-MAD, 64 runs (161 atoms): 1,907 to 6,423 s each on 4 vCPUs (AMD EPYC, Intel Xeon).", "r²SCAN relaxation, 124 runs (161 atoms): 119 to 1,151 s each on 16 vCPUs (AMD EPYC, Intel Xeon).", "HSE06 single point, 4 runs (161 atoms): 482 to 932 s each on 16 vCPUs (AMD EPYC, Intel Xeon)."]}